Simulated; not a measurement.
{"formula": "Ca2InBi4", "space_group": "I4/mmm", "property": "orbital make-up of the electronic states", "method": {"name": "r²SCAN+rVV10, with Löwdin's projections of the states", "program": "our DFT code", "known_error": "In our tests on 61 crystals, our DFT code and VASP agreed within 0.05 eV on a centre and 1 point on a share nine times in ten, but another choice of orbitals often changes a share by 10 to 60% of itself, and typically moves a centre by 0.1 eV, or by 0.3 for an early metal's d and 0.7 for a metal's p."}, "notes": ["Our DFT code projects the states on free atoms' orbitals, made orthogonal by Löwdin's method, and our own script averages over energy, so counts and shares are approximate.", "A shell's centre is the mean energy of the middle 80% of its filled states, over all its element's atoms, and its marks are the means around their 10% and 90% points. Its count includes its share of the bonds, so a formally empty shell has one too.", "Energies are from the Fermi level, and states are counted down to −17 eV. A shell may have gaps between its marks, so its centre is a mean and needn't be a level. Weight in a distant band can pull a mark far out, and the centre too.", "Densities of states are of both spins, and are converged to about 5%, except beside narrow peaks and in dips. Those at the Fermi level are averaged over about 0.1 eV, so beside a steep edge they take in its tail.", "The rest of the states lies in shells that aren't named, such as most elements' outer s, or in no orbital, as between the atoms. Most metals' empty p shells aren't projected on, so their neighbours' counts and shares take in part of that weight.", "The empty d shell of Ca is projected on for the shares, and not for the counts.", "The d shell of Ca is wide enough to take in part of the neighbours' states, so its weight at the Fermi level can be too high.", "These states are calculated without spin–orbit coupling, which would split Bi 6p and In 5p."], "structure": {"cell": {"a": 6.779, "c": 9.62}, "sites": [["Ca", "4c", 0, 0.5, 0], ["In", "2a", 0, 0, 0], ["Bi", "8f", 0.25, 0.25, 0.25]], "relaxed_in": "r²SCAN+rVV10", "starting_structure": "a calculated one from the Alexandria database"}, "values": {"filled_shells": {"In 5s": {"electrons_per_atom": 1.6, "centre_eV": -4.69, "lower_mark_eV": -7.2, "upper_mark_eV": -0.6}, "In 5p": {"electrons_per_atom": 1.9, "centre_eV": null, "lower_mark_eV": null, "upper_mark_eV": -0.9}, "Bi 6s": {"electrons_per_atom": 1.9, "centre_eV": -10.82, "lower_mark_eV": -12.2, "upper_mark_eV": -6.6}, "Bi 6p": {"electrons_per_atom": 3.6, "centre_eV": -2.43, "lower_mark_eV": -5.3, "upper_mark_eV": -0.6}}, "states_at_the_fermi_level_per_eV_per_atom": 0.39, "mean_states_per_eV_per_atom_in_ranges_from_the_fermi_level": {"−1.5 to 0 eV": 0.52, "−0.3 to 0 eV": 0.47, "0 to 0.3 eV": 0.36, "0 to 1.5 eV": 0.4}, "shares_at_the_fermi_level_percent": {"Bi 6p": 65, "Ca 3d": 14, "In 5s": 6, "In 5p": 6, "Bi 6s": 4, "the rest": 4}, "states_at_the_fermi_level_per_eV_per_atom_of_its_element": {"Ca 3d": 0.2, "In 5s": 0.18, "In 5p": 0.16, "Bi 6s": 0.028, "Bi 6p": 0.45}}, "ground_state": {"method": "r²SCAN+rVV10", "program": "our DFT code", "energy_above_hull_meV_per_atom": 83, "magnetic_order": "none"}, "notes_on_the_results": {"notes": ["Part of In 5p lies far down, among the s bands, which pull its lower mark down to −11.3 eV, and can pull its centre too, which comes out at −3.63 eV, so neither is given as a value.", "Within 1.5 eV of the Fermi level the density of states, per eV and atom and averaged over about 0.1 eV, is highest (0.67) at −1.20 eV. Within 1.5 eV of the Fermi level it is lowest (0.32) at +0.50 eV.", "The remaining notes are on the crystal's structure and ground state.", "The crystal's relaxation began in space group Fmmm with 7 atoms in the primitive cell, and ended within 0.03 Å of the higher symmetry of space group I4/mmm."]}, "run_times": {"this_property": ["Our DFT code, r²SCAN+rVV10 single point with density of states, 2 runs (7 atoms, 8×8×8 k-mesh, 14×14×14 k-mesh for the density of states): 39 to 40 s each on 16 vCPUs (AMD EPYC).", "Of these, the runs added for the analysis of the shells (methods run: r²SCAN+rVV10) used 11 vCPU-minutes.", "Of these, the runs added for the analysis of the Fermi level (methods run: r²SCAN+rVV10) used 10 vCPU-minutes.", "A calculation may also rest on runs that weren't added for it."]}}